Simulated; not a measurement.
{"formula": "Ba2AgAu6Bi", "space_group": "C2/m", "property": "Mössbauer parameters", "of": {"nucleus": "197Au"}, "method": {"name": "r²SCAN", "program": "dft", "known_error": "Those of linear gold(I) were 11 to 38% too small, and those of square-planar gold(III) up to 1.9 mm/s off, most of all where the measured one is near zero."}, "notes": ["Spin–orbit coupling is left out, which can move the gradients at and beside Au and Bi. In our tests it moved some heavy elements' by next to nothing, and Bi's in Bi₂Se₃ by over half.", "The line was fitted to shifts from −1.47 to +2.45 mm/s, so one outside that range may be further off."], "values": {"sites": {"Au1": {"isomer_shift_mm_per_s": null, "quadrupole_splitting_mm_per_s": -1.99, "Vzz_1e21_V_per_m2": -18.6, "asymmetry": 0.23, "Vzz_axis": "at 31° to its shortest bond (to Au)"}, "Au2": {"isomer_shift_mm_per_s": null, "quadrupole_splitting_mm_per_s": -2.53, "Vzz_1e21_V_per_m2": -23.7, "asymmetry": 0.24, "Vzz_axis": "at 40° to its shortest bond (to Ag)"}}}, "structure": {"cell": {"a": 13.587, "b": 5.532, "c": 9.785, "beta": 133.45}, "sites": [["Ba", "4i", 0.4634, 0, 0.2081], ["Ag", "2a", 0, 0, 0], ["Au", "4i", 0.1701, 0, 0.4133], ["Au", "8j", 0.2374, 0.2514, 0.2365], ["Bi", "2c", 0, 0, 0.5]], "relaxed_in": "r²SCAN", "starting_structure": "a calculated one from the Alexandria database"}, "ground_state": {"method": "r²SCAN", "program": "dft", "energy_above_hull_meV_per_atom": 118, "magnetic_order": "none"}, "notes_on_the_results": {"notes": ["The parameters are for atoms at rest. Velocities are for the γ ray of 77.3 keV. The splitting has the sign of eQVzz, for the ground level's tabulated quadrupole moment Q of +547 mb (Stone, IAEA, INDC(NDS)-0833, 2021). A site's number counts its element's sites in the structure's order.", "At Au1 the isomer shift comes out as +3.27 mm/s.", "At Au2 the isomer shift comes out as +3.15 mm/s.", "By Löwdin's projections in the DFT code, Au1's d orbitals hold 9.77 electrons, and dxy + dx²−y² − (dxz + dyz)/2 − dz² is +0.03, with z along the axis of Vzz; Au2's d orbitals hold 9.74 electrons, and dxy + dx²−y² − (dxz + dyz)/2 − dz² is +0.05, with z along the axis of Vzz. These counts move charge from anions to cations, so they compare only between sites with like neighbours, and to about 0.03 electron. A positive imbalance makes Vzz more positive, but uneven p orbitals, which aren't counted, often outweigh it.", "The isomer shift is against a source in Pt, from the density at the nucleus by a straight line that is fitted to the measured shifts of 12 sites. It misses those by nearly a fifth of their range, so the shift isn't given as a value."]}, "run_times": {"this_property": ["r²SCAN single point with electric field gradients (10 atoms, 1,440 k-points): 97 s on 16 vCPUs (Intel Xeon).", "r²SCAN single point with electric field gradients on a coarser k-mesh as a check (10 atoms, 768 k-points): 89 s on 16 vCPUs (Intel Xeon).", "r²SCAN single point (10 atoms, 375 k-points): 29 s on 16 vCPUs (Intel Xeon).", "Together these used 57 vCPU-minutes."]}}